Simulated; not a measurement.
{"formula": "CrCo5As", "space_group": "P4/mmm", "property": "electric field gradients and quadrupole couplings", "method": {"name": "r²SCAN", "program": "dft", "known_error": "In our tests on 74 crystals, none a known magnet or with a U, 83 quadrupole couplings lay typically 10% from the measured ones, but small ones can be far off, and in four salts with nearly degenerate d orbitals Fe's Mössbauer splittings were mostly 1.6 to 3 times too large."}, "notes": ["The gradients are for atoms at rest. Vzz is the tensor's principal value of largest size. A coupling is the size of eQVzz/h, for the isotope's tabulated quadrupole moment Q (Stone, IAEA, INDC(NDS)-0833, 2021). A site's number counts its element's sites in the structure's order.", "The gradients are those of the magnetic state, whose order, uneven filling of the orbitals or slight distortion can give a site a gradient or an asymmetry that the structure's symmetry forbids. Where it makes a site's atoms differ, the largest is given. An NQR line leaves out the hyperfine field of that order, which would split it.", "The remaining notes are on the crystal's structure and ground state.", "r²SCAN puts the magnetic metals Cr, Fe and Co too low in energy beside many of their compounds, so one that has been made can seem unstable, most of all where that element is among its competing phases.", "r²SCAN can give a metal moments that are too large, or that the real one lacks, and can choose the wrong order."], "caution": "Some of these results are doubtful; see the notes after them.", "structure": {"cell": {"a": 3.612, "c": 6.419}, "sites": [["Cr", "1a", 0, 0, 0], ["Co", "1c", 0.5, 0.5, 0], ["Co", "4i", 0, 0.5, 0.2636], ["As", "1d", 0.5, 0.5, 0.5]], "relaxed_in": "r²SCAN", "starting_structure": "a calculated one from the Alexandria database"}, "values": {"sites": {"Cr": {"Vzz_1e21_V_per_m2": -0.43, "asymmetry": 0.0, "isotope": "53Cr", "quadrupole_coupling_size_MHz": 1.56, "highest_NQR_line_MHz": 0.779}, "Co1": {"Vzz_1e21_V_per_m2": 3.52, "asymmetry": 0.0, "isotope": "59Co", "quadrupole_coupling_size_MHz": 35.7, "highest_NQR_line_MHz": 7.65}, "Co2": {"Vzz_1e21_V_per_m2": 1.6, "asymmetry": 0.3, "isotope": "59Co", "quadrupole_coupling_size_MHz": 16.2, "highest_NQR_line_MHz": 3.45}, "As": {"Vzz_1e21_V_per_m2": 5.73, "asymmetry": 0.0, "Vzz_axis": "along c", "isotope": "75As", "quadrupole_coupling_size_MHz": 43.1, "highest_NQR_line_MHz": 21.5}}}, "ground_state": {"method": "r²SCAN", "program": "dft", "energy_above_hull_meV_per_atom": 278, "magnetic_order": "antiferromagnetic"}, "notes_on_the_results": {"notes": ["By Löwdin's projections, As's p orbital along the axis of Vzz holds 1.26 electrons, and the two across it 1.36 each on average. These counts move charge from anions to cations, so they compare only between sites with like neighbours, and to about 0.03 electron. In our tests an imbalance of under 0.2 electron followed the gradient poorly.", "At Cr, Co1 and Co2, a coarser mesh of k-points may change the gradient by up to a quarter, or by 0.04 × 10²¹ V/m² where it is small."]}, "run_times": {"this_property": ["r²SCAN single point with electric field gradients, 2 runs (14 atoms, spin-polarised): 1.7 min (1,176 k-points) and 4.7 min (512 k-points) on 16 vCPUs (Intel Xeon).", "r²SCAN single point (14 atoms, 576 k-points, spin-polarised): 63 s on 16 vCPUs (Intel Xeon).", "Together these used 2.0 vCPU-hours."]}}